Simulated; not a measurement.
{"formula": "La2Pd4InSn3", "space_group": "P-4m2", "property": "surface energy and work function", "of": {"face": "(1 1 2)", "termination": "PdSn, with La2Pd2InSn at 0.68 Å beneath it as cut"}, "method": {"name": "r²SCAN on a slab", "program": "dft", "known_error": "In our r²SCAN tests, work functions were 0.2 eV too low on average and up to 0.7 (37 faces of 16 crystals), and five elements' mean surface energies within 21% of measurement; compounds' are untested."}, "notes": ["The surface stress is rough: in our test on one face of a metal, it went from 0.8 to 1.9 N/m with the mesh and the thickness.", "The cut breaks 9.8 La–Pd (3.47 to 3.53 Å), 7.3 La–Sn (3.49 to 3.60 Å), 7.3 Pd–Sn (2.67 to 2.70 Å), 2.4 In–Sn (3.26 Å), 2.4 La–In (3.60 Å), 2.4 Pd–In (2.70 Å) and 2.4 Pd–Pd (3.26 Å) bonds per nm², for the two new faces together.", "The slab is bare and stoichiometric. A learned potential (PET-OMat) chose its cut and starting positions, from which r²SCAN relaxed it. A reconstruction may have been missed, and no other thickness was tried.", "The values leave out spin–orbit coupling."], "structure": {"cell": {"a": 4.604, "c": 10.723}, "sites": [["La", "2g", 0, 0.5, 0.2424], ["Pd", "1a", 0, 0, 0], ["Pd", "1b", 0.5, 0.5, 0], ["Pd", "2g", 0, 0.5, 0.6309], ["In", "1c", 0.5, 0.5, 0.5], ["Sn", "1d", 0, 0, 0.5], ["Sn", "2g", 0, 0.5, 0.8737]], "relaxed_in": "r²SCAN", "starting_structure": "a calculated one from the Alexandria database", "slab": {"atoms": 40, "thickness_A": 11.1, "surface_cell": {"a": 6.51, "b": 12.54, "gamma": 90.0}}}, "values": {"surface_energy_J_per_m2": 0.99, "work_function_eV": 3.89, "tensile_surface_stress_averaged_over_directions_N_per_m": 0.2, "outer_atoms_move_out_from_slab_middle_A": {"Pd": -0.49, "Sn": 0.09}}, "ground_state": {"method": "r²SCAN", "program": "dft", "energy_above_hull_meV_per_atom": 0, "magnetic_order": "none"}, "run_times": {"this_property": ["The learned potential PET-OMat, first guess at the structure, which DFT may not use (10 atoms): 9 s on 4 vCPUs (AMD EPYC).", "The learned potential PET-OMat, screening and relaxations of candidate slabs, 3 runs (at most 112 atoms): from 36 s (1 face) to 5.0 min (13 faces) on 16 vCPUs (Intel Xeon), summing to 6.2 min.", "r²SCAN relaxation in a fixed cell, 3 runs (cell with vacuum): from 13 s (10 atoms, 64 k-points, 4 steps) to 4.7 min (40 atoms, 18 k-points, 7 steps) on 16 vCPUs, summing to 5.8 min.", "r²SCAN single point, 5 runs: from 22 s (10 atoms, 1,008 k-points) to 2.2 min (40 atoms, 45 k-points, cell with vacuum) on 16 vCPUs (Intel Xeon), summing to 6.9 min.", "r²SCAN single point (10 atoms, 144 k-points, cell with vacuum): 1.9 min on 4 vCPUs (Intel Xeon).", "Together these used 5.2 vCPU-hours.", "These runs were for 3 cuts of its faces together."]}}